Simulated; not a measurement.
{"formula": "Y4CuS3", "space_group": "Cmmm", "property": "Bader charges", "method": {"name": "r²SCAN, with Bader's analysis of the density", "program": "our DFT code", "known_error": "In our tests on over 100 crystals, our DFT code's and VASP's mean charges of an element differed by 0.01 e in the median, and by about 0.3 e at most, in perchlorates, where our DFT code's match a calculation with all the electrons."}, "notes": ["Sites are numbered by element in the order of the structure's list, and are given only where an element's atoms differ by 0.05 e or more.", "A Bader charge is not an oxidation state: in a salt it's usually smaller, and in an alloy it also counts how the atoms share the space.", "Our own script averages the atoms' charges, and gives any maximum of the density on a bond between two like atoms of a non-metal or metalloid to those atoms.", "Electrons between the atoms, as in an electride, count as an atom's unless the density has a maximum there."], "values": {"mean_charges_e": {"Y": 1.71, "Cu": -1.93, "S": -1.64}, "charges_of_unlike_sites_e": {"Y1": 1.68, "Y2": 1.75, "S1": -1.61, "S2": -1.66}, "mean_basin_volumes_Å3": {"Y": 15.7, "Cu": 28.8, "S": 27.3}}, "structure": {"cell": {"a": 7.981, "b": 11.202, "c": 3.881}, "sites": [["Y", "4g", 0.2535, 0, 0], ["Y", "4j", 0, 0.2513, 0.5], ["Cu", "2c", 0.5, 0, 0.5], ["S", "2d", 0, 0, 0.5], ["S", "4e", 0.25, 0.25, 0]], "relaxed_in": "r²SCAN", "starting_structure": "a calculated one from the Alexandria database"}, "ground_state": {"method": "r²SCAN", "program": "our DFT code", "energy_above_hull_meV_per_atom": 35, "magnetic_order": "none"}, "run_times": {"this_property": ["Our DFT code, r²SCAN single point with Bader charges (8 atoms, 540 k-points): 23 s on 4 vCPUs (AMD EPYC)."]}}